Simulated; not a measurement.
{"material": "amorphous SiO₂/largely crystalline HfO₂ with an oxide layer of 50% La and 50% Nb, at 10.9×10¹⁴ cations/cm²", "family": "thinner and thicker dipole layers between amorphous silica and largely crystalline hafnia", "design": {"dopant": "La", "codopant": "Nb", "share": 50, "cations": 12}, "added_cations_1e14_per_cm2": {"La": 5.44, "Nb": 5.44}, "method": "Learned potentials made this structure. NEP89 quenched the two films, and PET-MAD relaxed them, and then, with every mass set to 25 u, melted the middle of the stack at 5000 K, held it at 3200 K for 4.5 ps, cooled it to 1400 K in 9 ps and then to 100 K, and relaxed it. r²SCAN at 500 eV (PAW, Γ point, dipole correction) then relaxed it for up to 12 steps, towards 0.12 eV/Å. Atoms tagged 0 stayed where the potentials put them, and those tagged 2 moved as one body. The undoped stacks' and crystalline oxides' values were calculated beforehand in the DFT code, with the same PAW files. A threshold shift is the vacuum step of a blank, which is the same stack with a layer of HfO₂, less this stack's. The blank's layer has as many cations as this one. What HSE06 adds to the blank is taken from a blank with eight. No cell was tested for whether bonds still join the silica to the hafnia.", "check_against_measurements": "At this dose the method failed its check. With La, Al and Y, mean shifts from the blank were 0.37 V off, where predicting no shift gives 0.29, though the three came out in the measured order. From the stack with no layer, which wasn't the check's zero, they were 0.20 V off. The measured values were interpolated or scaled from other doses, and the other elements and quantities are unchecked at this one. Measured with La alone, in other stacks: −55 mV for each 10¹⁴/cm² (Suarez-Segovia et al., IEEE Electron Device Letters), and −0.35 V from a cap of unknown dose (Sato et al., VLSI Symposium 2008). No measured shift was compared for Nb.", "limits": "There is no silicon channel, gate metal or fixed charge, and the layer was put at the interface by hand. The potentials have no explicit long-range electrostatics. PET-MAD's energies favour large dipoles more than r²SCAN's do, so it probably exaggerates differences between layers. The slab's free faces can set its gap. The melt's height is fixed by an assumed volume for each oxide, which the added thickness mostly repeats.", "note": "This is one small glass. Its step scatters from glass to glass by 0.6 to 1.2 V, depending on the layer, so only the mean of many is a prediction. A state's shares are as the DFT code divides it among the atoms, and another division would give other shares.", "zero_of_the_shifts": "The blank only adds HfO₂ to HfO₂, which should shift nothing, yet its vacuum step lies 0.41 ± 0.05 V from that of the stack with no layer, for an unknown cause. So the zero of these shifts is unsure by about that much, and those from the blank were mostly more negative than the measured ones.", "threshold_shift_of_all_cells_V": {"mean": -0.447, "standard_error": 0.075, "cells": 128, "mean_from_the_stack_with_no_layer": -0.037}, "r2SCAN": {"vacuum_step_hafnia_less_silica_eV": -1.004, "slab_gap_eV": 3.487, "highest_filled_state_shares": {"Si": 0.01, "O": 0.95, "Hf": 0.04, "La": 0.0, "Nb": 0.01}, "lowest_empty_state_shares": {"Si": 0.01, "O": 0.34, "Hf": 0.01, "La": 0.03, "Nb": 0.61}, "threshold_shift_V": -0.345, "largest_force_left_eV_per_angstrom": 0.06, "dopants": {"La": {"effective_coordination_number": 5.5, "oxygen_bond_angstrom": 2.45, "share_of_its_oxygens_on_Si": 0.3, "share_of_its_oxygens_on_Hf": 0.45}, "Nb": {"effective_coordination_number": 4.37, "oxygen_bond_angstrom": 1.906, "share_of_its_oxygens_on_Si": 0.24, "share_of_its_oxygens_on_Hf": 0.28}}, "Si_O_Si_bridges": 42, "oxygens_on_one_Si": 12, "O_O_bonds": 0}, "structure_from_the_learned_potentials": {"cell_angstrom": [10.5, 10.5, 31.0], "elements": "Si O Si Si Si O O O O Si O O Si O O O O O Si O O Si O O Si Si O Si O Si O O O O Si O O Si O Si O O O Si Si O Si Si Si O Si O O O Si O O O O O O O O Si O O O O O Si O O O Hf Hf Hf Hf Hf Hf O Hf O Hf O O O O O Hf Hf O O O O Hf O O O Hf O O O O O Hf O O O O Hf Hf Hf Hf O O O O O O O O Hf O Hf O O O Hf O O O O Hf O O O O Hf O Hf O O Hf O La Nb O O Nb O La O O O Nb O O O La Nb O O O La O O O O La O O O O La O O O Nb Nb O", "tags": "111101100011101111100011001001100010010001111001001111000110010000110111121221211111212122211222211112121211212212112211112112211122112222221222111111111111111111111111111111111111", "positions_angstrom": [[0.199, 8.178, 11.197], [10.109, 9.66, 11.435], [7.024, 8.0, 11.985], [2.155, 7.076, 9.385], [8.864, 7.868, 6.31], [10.254, 1.489, 12.466], [1.338, 5.699, 9.689], [5.533, 2.681, 6.647], [7.373, 4.471, 6.007], [2.384, 2.802, 8.863], [6.608, 8.868, 19.802], [9.462, 4.258, 10.2], [4.968, 5.996, 11.648], [10.433, 10.126, 8.538], [4.305, 9.725, 10.128], [9.046, 1.146, 9.88], [9.744, 7.453, 10.078], [3.309, 1.704, 9.647], [8.266, 7.421, 9.386], [9.747, 3.645, 5.358], [7.304, 3.575, 8.451], [9.928, 2.061, 5.738], [6.486, 6.442, 12.065], [0.266, 7.328, 12.615], [4.35, 5.27, 8.767], [6.373, 3.944, 7.158], [1.735, 8.08, 10.636], [0.784, 9.171, 7.526], [3.167, 4.187, 8.648], [0.426, 5.788, 13.192], [0.731, 4.738, 12.005], [6.188, 0.344, 5.628], [8.029, 0.079, 7.474], [1.421, 7.861, 8.211], [0.555, 4.481, 10.423], [2.064, 2.247, 7.399], [4.922, 0.519, 7.981], [6.496, 1.627, 11.873], [10.311, 8.581, 6.389], [8.949, 4.845, 6.14], [3.718, 6.763, 8.846], [4.085, 7.36, 11.419], [8.056, 8.334, 13.136], [8.472, 4.584, 8.982], [4.596, 0.717, 9.554], [1.906, 10.106, 6.842], [2.13, 1.106, 6.266], [9.36, 0.617, 11.42], [5.07, 1.144, 6.481], [5.334, 5.141, 7.498], [4.284, 8.977, 11.57], [3.301, 9.8, 12.525], [5.814, 1.381, 10.414], [7.685, 5.918, 9.419], [7.746, 10.481, 5.868], [3.649, 1.097, 5.682], [9.071, 6.394, 5.635], [4.976, 5.1, 10.289], [6.984, 3.091, 12.261], [9.815, 1.931, 7.367], [0.899, 1.515, 5.267], [5.476, 1.092, 13.048], [9.45, 4.824, 7.697], [9.256, 0.728, 8.306], [8.181, 7.773, 7.795], [7.981, 8.925, 5.428], [3.246, 7.769, 14.899], [7.822, 0.586, 12.057], [8.751, 1.072, 5.151], [3.081, 9.898, 18.436], [7.37, 8.311, 10.397], [1.163, 3.094, 9.86], [6.863, 8.484, 16.952], [7.036, 9.135, 25.42], [6.495, 10.172, 18.241], [8.786, 6.551, 24.321], [5.283, 1.299, 24.319], [1.828, 1.912, 20.268], [5.284, 6.549, 24.322], [6.818, 6.334, 20.233], [5.266, 2.343, 20.499], [6.812, 0.89, 19.968], [6.923, 10.165, 21.65], [7.246, 0.752, 16.701], [1.782, 10.43, 25.79], [8.681, 1.08, 22.106], [0.039, 5.142, 23.842], [2.289, 0.865, 18.537], [0.035, 9.138, 25.421], [1.784, 6.549, 24.326], [0.031, 10.392, 23.837], [0.353, 3.386, 20.513], [1.782, 5.79, 22.215], [3.532, 10.387, 23.835], [0.035, 3.886, 25.423], [7.035, 2.412, 24.031], [1.782, 2.736, 25.846], [1.398, 4.224, 17.326], [8.986, 2.365, 20.471], [3.423, 8.994, 19.805], [1.553, 9.009, 21.716], [8.786, 7.987, 25.848], [5.15, 8.994, 21.862], [5.284, 10.428, 25.791], [7.113, 4.964, 21.685], [0.035, 7.668, 24.031], [1.742, 1.086, 22.155], [2.167, 8.877, 17.522], [8.782, 10.428, 25.795], [3.608, 4.981, 21.743], [8.786, 1.3, 24.32], [3.535, 9.136, 25.419], [10.453, 5.165, 21.615], [1.784, 7.989, 25.849], [8.799, 6.327, 22.105], [7.234, 3.558, 20.03], [7.036, 10.386, 23.835], [3.534, 7.662, 24.033], [5.209, 6.33, 22.19], [8.83, 3.83, 21.894], [7.118, 5.598, 17.695], [5.134, 7.495, 20.399], [0.034, 2.42, 24.028], [3.319, 9.945, 21.754], [9.402, 9.78, 15.59], [7.035, 7.662, 24.032], [8.781, 5.178, 25.792], [7.197, 3.517, 17.772], [5.67, 6.421, 15.12], [0.112, 6.248, 19.897], [5.284, 2.736, 25.845], [3.53, 5.135, 23.839], [10.441, 10.14, 21.786], [5.588, 1.142, 22.218], [7.032, 5.136, 23.837], [3.533, 2.413, 24.032], [5.282, 5.177, 25.795], [3.533, 3.884, 25.422], [8.786, 2.737, 25.848], [1.782, 1.301, 24.317], [3.57, 6.201, 20.2], [5.285, 7.987, 25.846], [7.034, 3.884, 25.42], [1.784, 5.179, 25.802], [8.716, 7.583, 19.643], [0.184, 4.812, 16.038], [4.706, 7.188, 18.192], [6.304, 3.46, 16.014], [3.672, 6.056, 14.673], [5.358, 2.764, 18.453], [2.108, 6.486, 18.421], [8.813, 1.762, 14.772], [9.668, 5.376, 14.124], [0.356, 1.281, 16.454], [0.173, 1.614, 14.431], [9.024, 4.214, 16.501], [1.659, 5.772, 14.278], [8.757, 2.242, 18.337], [1.042, 8.684, 15.403], [3.787, 0.545, 13.997], [3.574, 2.213, 14.802], [4.77, 10.106, 15.125], [10.492, 0.847, 20.187], [7.533, 4.062, 14.24], [8.773, 9.086, 21.425], [0.77, 3.297, 14.712], [3.616, 5.235, 16.338], [3.722, 0.981, 20.558], [3.578, 2.839, 16.92], [4.566, 10.329, 17.886], [5.766, 9.012, 12.29], [8.843, 9.86, 18.348], [1.69, 0.276, 14.37], [7.222, 10.061, 14.438], [5.37, 3.828, 21.842], [0.387, 6.624, 16.622], [4.323, 5.29, 12.97], [9.183, 0.627, 17.029], [5.988, 6.849, 16.928], [3.211, 3.443, 20.427]]}, "structure_after_r2SCAN": {"cell_angstrom": [10.5, 10.5, 31.0], "elements": "Si O Si Si Si O O O O Si O O Si O O O O O Si O O Si O O Si Si O Si O Si O O O O Si O O Si O Si O O O Si Si O Si Si Si O Si O O O Si O O O O O O O O Si O O O O O Si O O O Hf Hf Hf Hf Hf Hf O Hf O Hf O O O O O Hf Hf O O O O Hf O O O Hf O O O O O Hf O O O O Hf Hf Hf Hf O O O O O O O O Hf O Hf O O O Hf O O O O Hf O O O O Hf O Hf O O Hf O La Nb O O Nb O La O O O Nb O O O La Nb O O O La O O O O La O O O O La O O O Nb Nb O", "tags": "111101100011101111100011001001100010010001111001001111000110010000110111121221211111212122211222211112121211212212112211112112211122112222221222111111111111111111111111111111111111", "positions_angstrom": [[0.157, 8.232, 11.135], [10.059, 9.706, 11.399], [6.96, 7.981, 11.96], [2.153, 7.078, 9.38], [8.864, 7.868, 6.31], [10.175, 1.573, 12.379], [1.321, 5.706, 9.645], [5.533, 2.681, 6.647], [7.373, 4.471, 6.007], [2.384, 2.802, 8.863], [6.35, 8.945, 19.499], [9.453, 4.266, 10.192], [4.909, 5.978, 11.604], [10.433, 10.126, 8.538], [4.304, 9.715, 10.101], [9.008, 1.179, 9.846], [9.709, 7.486, 10.038], [3.28, 1.685, 9.648], [8.226, 7.423, 9.376], [9.747, 3.645, 5.358], [7.304, 3.575, 8.451], [9.928, 2.061, 5.738], [6.425, 6.417, 12.05], [0.204, 7.39, 12.554], [4.35, 5.27, 8.767], [6.373, 3.944, 7.158], [1.703, 8.101, 10.612], [0.784, 9.171, 7.526], [3.167, 4.187, 8.648], [0.329, 5.833, 13.098], [0.738, 4.782, 11.954], [6.188, 0.344, 5.628], [8.029, 0.079, 7.474], [1.421, 7.861, 8.211], [0.547, 4.489, 10.385], [2.064, 2.247, 7.399], [4.922, 0.519, 7.981], [6.437, 1.673, 11.79], [10.311, 8.581, 6.389], [8.949, 4.845, 6.14], [3.718, 6.763, 8.846], [4.035, 7.351, 11.384], [8.0, 8.316, 13.093], [8.464, 4.585, 8.977], [4.576, 0.712, 9.538], [1.906, 10.106, 6.842], [2.13, 1.106, 6.266], [9.296, 0.662, 11.384], [5.07, 1.144, 6.481], [5.334, 5.141, 7.498], [4.222, 8.976, 11.543], [3.195, 9.803, 12.436], [5.812, 1.411, 10.314], [7.672, 5.914, 9.416], [7.746, 10.481, 5.868], [3.649, 1.097, 5.682], [9.071, 6.394, 5.635], [4.994, 5.085, 10.258], [6.904, 3.149, 12.132], [9.815, 1.931, 7.367], [0.899, 1.515, 5.267], [5.37, 1.13, 12.902], [9.45, 4.824, 7.697], [9.256, 0.728, 8.306], [8.181, 7.773, 7.795], [7.981, 8.925, 5.428], [3.162, 7.837, 14.64], [7.75, 0.618, 11.994], [8.751, 1.072, 5.151], [2.848, 10.001, 18.122], [7.296, 8.289, 10.374], [1.154, 3.098, 9.844], [6.624, 8.581, 16.626], [6.762, 9.144, 25.09], [6.272, 10.26, 17.95], [8.512, 6.56, 23.991], [5.01, 1.308, 23.989], [1.552, 1.959, 19.962], [5.01, 6.558, 23.992], [6.554, 6.407, 19.942], [4.981, 2.371, 20.203], [6.601, 0.97, 19.671], [6.671, 10.194, 21.328], [7.056, 0.829, 16.44], [1.509, 10.439, 25.46], [8.423, 1.105, 21.802], [-0.235, 5.151, 23.512], [2.068, 0.966, 18.233], [-0.239, 9.147, 25.091], [1.51, 6.558, 23.996], [-0.243, 10.401, 23.507], [0.09, 3.437, 20.221], [1.52, 5.824, 21.884], [3.259, 10.396, 23.505], [-0.239, 3.895, 25.093], [6.762, 2.421, 23.701], [1.508, 2.745, 25.516], [1.228, 4.429, 17.157], [8.72, 2.412, 20.192], [3.1, 9.049, 19.473], [1.268, 9.034, 21.388], [8.512, 7.996, 25.518], [4.873, 9.037, 21.542], [5.01, 10.437, 25.462], [6.856, 5.01, 21.368], [-0.238, 7.677, 23.701], [1.46, 1.108, 21.836], [1.957, 9.006, 17.165], [8.509, 10.437, 25.466], [3.349, 5.018, 21.413], [8.512, 1.309, 23.99], [3.261, 9.144, 25.089], [10.188, 5.208, 21.291], [1.51, 7.998, 25.519], [8.531, 6.355, 21.781], [7.022, 3.665, 19.714], [6.763, 10.394, 23.505], [3.26, 7.671, 23.704], [4.937, 6.36, 21.874], [8.564, 3.859, 21.616], [6.92, 5.752, 17.466], [4.891, 7.547, 20.091], [-0.24, 2.429, 23.698], [3.037, 9.967, 21.434], [9.314, 9.956, 15.314], [6.762, 7.671, 23.702], [8.508, 5.187, 25.462], [6.999, 3.649, 17.525], [5.552, 6.459, 14.836], [-0.157, 6.319, 19.591], [5.011, 2.745, 25.515], [3.257, 5.144, 23.509], [10.172, 10.175, 21.455], [5.33, 1.17, 21.895], [6.758, 5.145, 23.507], [3.26, 2.422, 23.702], [5.009, 5.186, 25.465], [3.259, 3.893, 25.092], [8.512, 2.746, 25.518], [1.508, 1.31, 23.987], [3.338, 6.238, 19.878], [5.011, 7.996, 25.516], [6.761, 3.893, 25.09], [1.51, 5.188, 25.472], [8.445, 7.61, 19.286], [-0.035, 4.945, 15.892], [4.502, 7.338, 17.933], [6.09, 3.621, 15.788], [3.533, 6.112, 14.495], [5.141, 2.838, 18.18], [1.862, 6.709, 18.182], [8.695, 1.92, 14.689], [9.517, 5.448, 13.946], [0.198, 1.412, 16.351], [0.028, 1.739, 14.351], [8.798, 4.356, 16.35], [1.512, 5.848, 14.223], [8.525, 2.321, 18.059], [0.851, 8.739, 15.053], [3.628, 0.651, 13.852], [3.424, 2.348, 14.59], [4.588, 10.232, 14.999], [10.228, 0.902, 19.862], [7.277, 4.335, 14.03], [8.513, 9.124, 21.09], [0.627, 3.426, 14.626], [3.539, 5.416, 16.211], [3.446, 1.017, 20.274], [3.356, 2.978, 16.721], [4.345, 10.437, 17.642], [5.696, 8.984, 12.279], [8.614, 9.904, 18.055], [1.569, 0.383, 14.253], [7.044, 10.105, 14.308], [5.114, 3.866, 21.511], [0.096, 6.778, 16.402], [4.205, 5.224, 12.85], [9.009, 0.747, 16.824], [5.76, 6.936, 16.658], [2.954, 3.473, 20.114]]}, "run_times": ["melt and quench of 2 cells with the learned potential PET-MAD, 64 runs (180 atoms): 2,250 to 5,180 s each on 4 vCPUs (AMD EPYC, Intel Xeon).", "r²SCAN relaxation, 128 runs (180 atoms): 137 to 967 s each on 16 vCPUs (AMD EPYC, Intel Xeon).", "HSE06 single point, 4 runs (180 atoms): 591 to 1,078 s each on 16 vCPUs (AMD EPYC, Intel Xeon)."]}